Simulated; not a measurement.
{"formula": "Pd4B", "space_group": "I4_1/amd", "property": "orbital make-up of the electronic states", "method": {"name": "r²SCAN, with Löwdin's projections of the states", "program": "our DFT code", "known_error": "In our tests on 61 crystals, our DFT code and VASP agreed within 0.05 eV on a centre and 1 point on a share nine times in ten, but another choice of orbitals often changes a share by 10 to 60% of itself, and typically moves a centre by 0.1 eV, or by 0.3 for an early metal's d and 0.7 for a metal's p."}, "notes": ["Our DFT code projects the states on free atoms' orbitals, made orthogonal by Löwdin's method, and our own script averages over energy, so counts and shares are approximate.", "A shell's centre is the mean energy of the middle 80% of its filled states, over all its element's atoms, and its marks are the means around their 10% and 90% points. Its count includes its share of the bonds, so a formally empty shell has one too.", "Energies are from the Fermi level, and states are counted down to −12 eV, or −17 for B 2p. A shell may have gaps between its marks, so its centre is a mean and needn't be a level. Weight in a distant band can pull a mark far out, and the centre too.", "Densities of states are of both spins, and are converged to about 5%, except beside narrow peaks and in dips. Those at the Fermi level are averaged over about 0.1 eV, so beside a steep edge they take in its tail.", "The rest of the states lies in shells that aren't named, such as most elements' outer s, or in no orbital, as between the atoms. Most metals' empty p shells aren't projected on, so their neighbours' counts and shares take in part of that weight."], "structure": {"origin_choice": 2, "cell": {"a": 6.91, "c": 5.744}, "sites": [["Pd", "16h", 0, 0.0273, 0.2353], ["B", "4a", 0, 0.75, 0.125]], "relaxed_in": "r²SCAN", "starting_structure": "a calculated one from the Alexandria database"}, "values": {"filled_shells": {"Pd 4d": {"electrons_per_atom": 9.2, "centre_eV": -2.84, "lower_mark_eV": -5.2, "upper_mark_eV": -0.9}, "B 2p": {"electrons_per_atom": 2.2, "centre_eV": -4.96, "lower_mark_eV": -6.1, "upper_mark_eV": -2.2}}, "states_at_the_fermi_level_per_eV_per_atom": 0.32, "mean_states_per_eV_per_atom_in_ranges_from_the_fermi_level": {"−1.5 to 0 eV": 1.18, "−0.3 to 0 eV": 0.36, "0 to 0.3 eV": 0.32, "0 to 1.5 eV": 0.31}, "shares_at_the_fermi_level_percent": {"Pd 4d": 62, "B 2p": 9, "the rest": 29}, "states_at_the_fermi_level_per_eV_per_atom_of_its_element": {"Pd 4d": 0.25, "B 2p": 0.14}}, "ground_state": {"method": "r²SCAN", "program": "our DFT code", "energy_above_hull_meV_per_atom": 78, "magnetic_order": "none"}, "notes_on_the_results": {"notes": ["Within 1.5 eV of the Fermi level the density of states, per eV and atom and averaged over about 0.1 eV, is highest (1.69) at −1.05 eV. Within 1.5 eV of the Fermi level it is lowest (0.27) at +1.40 eV.", "The remaining notes are on the crystal's structure and ground state.", "The crystal lies 78 meV per atom above another structure of this formula, one from Alexandria in space group C2/c."]}, "run_times": {"this_property": ["Our DFT code, r²SCAN single point with density of states (10 atoms, 8×8×8 k-mesh, 15×15×15 k-mesh for the density of states): 19 s on 16 vCPUs (AMD EPYC)."]}}